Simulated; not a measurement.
{"formula": "Sc3TaRu4", "space_group": "I4/mmm", "property": "Bader charges", "method": {"name": "r²SCAN, with Bader's analysis of the density", "program": "our DFT code", "known_error": "In our tests on over 100 crystals, our DFT code's and VASP's mean charges of an element differed by 0.01 e in the median, and by about 0.3 e at most, in perchlorates, where our DFT code's match a calculation with all the electrons."}, "notes": ["A Bader charge is not an oxidation state: in a salt it's usually smaller, and in an alloy it also counts how the atoms share the space.", "Our own script averages the atoms' charges, and gives any maximum of the density on a bond between two like atoms of a non-metal or metalloid to those atoms.", "Electrons between the atoms, as in an electride, count as an atom's unless the density has a maximum there.", "The values leave out spin–orbit coupling."], "values": {"mean_charges_e": {"Sc": 1.5, "Ta": 1.15, "Ru": -1.42}, "mean_basin_volumes_Å3": {"Sc": 9.8, "Ta": 14.2, "Ru": 21.2}}, "structure": {"cell": {"a": 4.489, "c": 12.741}, "sites": [["Sc", "2a", 0, 0, 0], ["Sc", "4e", 0, 0, 0.2489], ["Ta", "2b", 0, 0, 0.5], ["Ru", "8g", 0, 0.5, 0.1206]], "relaxed_in": "r²SCAN", "starting_structure": "a calculated one from the Alexandria database"}, "ground_state": {"method": "r²SCAN", "program": "our DFT code", "energy_above_hull_meV_per_atom": 0, "magnetic_order": "none"}, "run_times": {"this_property": ["Our DFT code, r²SCAN single point with Bader charges (8 atoms, 800 k-points): 28 s on 4 vCPUs (AMD EPYC)."]}}